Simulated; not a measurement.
{"formula": "Yb2AlSi2", "space_group": "P4/mbm", "property": "orbital make-up of the electronic states", "method": {"name": "r²SCAN, with Löwdin's projections of the states", "program": "our DFT code", "known_error": "In our tests on 61 crystals, our DFT code and VASP agreed within 0.05 eV on a centre and 1 point on a share nine times in ten, but another choice of orbitals often changes a share by 10 to 60% of itself, and typically moves a centre by 0.1 eV, or by 0.3 for an early metal's d and 0.7 for a metal's p."}, "notes": ["Our DFT code projects the states on free atoms' orbitals, made orthogonal by Löwdin's method, and our own script averages over energy, so counts and shares are approximate.", "A shell's centre is the mean energy of the middle 80% of its filled states, over all its element's atoms, and its marks are the means around their 10% and 90% points. Its count includes its share of the bonds, so a formally empty shell has one too.", "Energies are from the Fermi level, and states are counted down to −12 eV, or −17 for Yb 5d, Al 3p and Si 3p. A shell may have gaps between its marks, so its centre is a mean and needn't be a level. Weight in a distant band can pull a mark far out, and the centre too.", "Densities of states are of both spins, and are converged to about 5%, except beside narrow peaks and in dips. Those at the Fermi level are averaged over about 0.1 eV, so beside a steep edge they take in its tail.", "The rest of the states lies in shells that aren't named, such as most elements' outer s, or in no orbital, as between the atoms. Most metals' empty p shells aren't projected on, so their neighbours' counts and shares take in part of that weight.", "The d shell of Yb is wide enough to take in part of the neighbours' states, so its weight in the filled states and at the Fermi level can be too high.", "These states are calculated without spin–orbit coupling, which would split Yb 4f.", "The remaining notes are on the crystal's structure and ground state.", "r²SCAN binds trivalent Yb too weakly, by about 0.6 eV for each Yb atom beyond its usual error, and divalent YbCl₂ by 0.4, in our tests against measurement. It also puts Yb's filled 4f levels too high, which narrows the gap of a compound of divalent Yb or closes it."], "caution": "The crystal's structure or ground state is in some doubt; see the notes after the results.", "values": {"filled_shells": {"Yb 5d": {"electrons_per_atom": 2.0, "centre_eV": -3.14, "lower_mark_eV": -8.5, "upper_mark_eV": -0.5}, "Yb 4f": {"electrons_per_atom": 13.7, "centre_eV": -0.32, "lower_mark_eV": -0.4, "upper_mark_eV": -0.2}, "Al 3p": {"electrons_per_atom": 2.0, "centre_eV": -3.05, "lower_mark_eV": -7.9, "upper_mark_eV": -0.7}, "Si 3p": {"electrons_per_atom": 2.8, "centre_eV": -2.86, "lower_mark_eV": -6.2, "upper_mark_eV": -0.9}}, "states_at_the_fermi_level_per_eV_per_atom": 0.92, "mean_states_per_eV_per_atom_in_ranges_from_the_fermi_level": {"−1.5 to 0 eV": 4.07, "−0.3 to 0 eV": 7.49, "0 to 0.3 eV": 0.5, "0 to 1.5 eV": 0.35}, "shares_at_the_fermi_level_percent": {"Yb 4f": 64, "Yb 5d": 18, "Si 3p": 11, "Al 3p": 4, "the rest": 3}, "states_at_the_fermi_level_per_eV_per_atom_of_its_element": {"Yb 5d": 0.41, "Yb 4f": 1.49, "Al 3p": 0.17, "Si 3p": 0.27}}, "structure": {"cell": {"a": 6.786, "c": 4.332}, "sites": [["Yb", "4g", 0.1756, 0.6756, 0], ["Al", "2b", 0, 0, 0.5], ["Si", "4h", 0.3766, 0.8766, 0.5]], "relaxed_in": "r²SCAN", "starting_structure": "a measured one from the Crystallography Open Database"}, "ground_state": {"method": "r²SCAN", "program": "our DFT code", "energy_above_hull_meV_per_atom": 0, "magnetic_order": "none"}, "notes_on_the_results": {"notes": ["Within 1.5 eV of the Fermi level the density of states, per eV and atom and averaged over about 0.1 eV, is highest (20.79) at −0.30 eV. It stays above half of that from −0.42 to −0.18 eV. Within 1.5 eV of the Fermi level it is lowest (0.26) at +0.50 eV.", "The remaining notes are on the crystal's structure and ground state.", "Learned potentials relaxed some other structures of this formula and put them higher, and DFT didn't calculate them, so one may still be lower.", "Spin–orbit coupling takes the ground state's density of states at the Fermi level from 0.92 to 2.98 per eV per atom. So large a change may come from a sharp peak, and is then unreliable."]}, "run_times": {"this_property": ["Our DFT code, r²SCAN single point with density of states (10 atoms, 288 k-points, 1,500-point k-mesh for the density of states): 22 s on 16 vCPUs (AMD EPYC)."]}}